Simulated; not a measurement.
{"formula": "Tl3Mg2NiF9", "space_group": "P-3m1", "property": "relaxed structure and formation energy", "method": {"name": "r²SCAN+U (U = 2.4 eV on Ni)", "program": "our DFT code", "known_error": "On oxides and halides with a U in our tests, it missed measured formation enthalpies by 0.03 eV per atom and volumes by 1% on average. Its competing phases and elements may have used any of our builds. Put on one zero, their energies agreed within 0.13 meV per atom in nine of ten, but about one magnetic run in fifty ended in another state."}, "notes": ["A learned potential took the relaxation's first steps, and DFT finished it. No distortion of lower symmetry was looked for, except any that an order of spins or orbitals brings, so the crystal may be unstable against one.", "The values with spin–orbit coupling rest on a further run, with no atom moved and the spins started along c. All the others leave it out. In our tests on six compounds, our DFT code and VASP differed by 0.01 eV per atom on average in the coupling's effect on the formation energy.", "The hull is built from a list of measured and predicted phases of these elements, in the same method. Most of those were relaxed by a learned potential and then loosely by DFT, which in a few left the potential's cell as it was.", "The energies of the metals with a U, and of O₂, F₂ and Cl₂, each have a shift that is fitted to measured formation enthalpies.", "In our tests on fluorides of Cr and Co, the method favoured the metal's higher valence by about 0.2 eV per metal atom, which bears on the energy above the hull.", "A label such as Tl1 counts that element's sites, in the structure's order.", "The formation energy is relative to hcp Tl, hcp Mg, Ni's fitted energy and F₂'s fitted energy.", "Our list of phases has no other structure of this formula, so none was compared.", "Its gap is called direct or indirect in the zone of the magnetic cell, which is twice as large as the crystal's primitive cell and folds its bands.", "In our tests on five chlorides and bromides, the gap in r²SCAN with a U was up to 1.5 eV too narrow. We have tested no fluoride, whose gap may be several eV too narrow.", "r²SCAN+U can choose the wrong magnetic order, or give one to a crystal that really has none."], "caution": "Some of these results are doubtful; see the notes after them.", "structure": {"cell": {"a": 5.774, "c": 7.074}, "sites": [["Tl", "1a", 0, 0, 0], ["Tl", "2d", "1/3", "2/3", 0.3369], ["Mg", "2d", "1/3", "2/3", 0.8362], ["Ni", "1b", 0, 0, 0.5], ["F", "3e", 0.5, 0, 0], ["F", "6i", 0.1674, 0.8326, 0.6679]], "relaxed_in": "r²SCAN+U (U = 2.4 eV on Ni)", "before_relaxation": {"source": "a calculated one from the Alexandria database", "space_group": "P-3m1", "cell": {"a": 5.858, "c": 7.177}, "sites": [["Tl", "1a", 0, 0, 0], ["Tl", "2d", "1/3", "2/3", 0.3366], ["Mg", "2d", "1/3", "2/3", 0.8362], ["Ni", "1b", 0, 0, 0.5], ["F", "3e", 0.5, 0, 0], ["F", "6i", 0.1673, 0.8327, 0.6677]]}}, "values": {"formation_energy_eV_per_atom": -2.778, "energy_above_hull_meV_per_atom": 2, "band_gap_eV": 4.04, "gap_is_direct": true, "least_direct_gap_eV": 4.04, "density_g_per_cm3": 7.25, "volume_Å3_per_atom": 13.62, "magnetic_order": "antiferromagnetic", "kind_of_order_is_decided_in_this_method": false, "net_moment_μB_per_formula_unit": 0.0, "formation_energy_with_spin_orbit_eV_per_atom": -2.739, "band_gap_with_spin_orbit_eV": 3.99, "dimensions_of_bonding": 3, "is_polar": false, "nearest_neighbours_Å": {"Mg–F": 2.03, "Ni–F": 2.05, "Tl–F": 2.87}, "neighbours": {"Tl1": "12 F (6 at 2.88 and 6 at 2.89 Å) [TlF₁₂ cuboctahedron]", "Tl2": "12 F (3 at 2.87, 6 at 2.89 and 3 at 2.91 Å) [TlF₁₂ cuboctahedron]", "Mg": "6 F (3 at 2.03 and 3 at 2.04 Å) [MgF₆ octahedron]", "Ni": "6 F at 2.05 Å [NiF₆ octahedron]", "F1": "2 Mg at 2.03 Å (180° apart) and 4 Tl (2 at 2.89 and 2 at 2.91 Å)", "F2": "1 Mg at 2.04 Å, 1 Ni at 2.05 Å and 4 Tl (1 at 2.87, 1 at 2.88 and 2 at 2.89 Å)"}, "shortest_distances_of_other_pairs_Å": {"Tl–Ni": 3.53, "Tl–Mg": 3.53}, "lowest_mixture_of_other_formulas": [{"formula": "Tl2NiF4", "space_group": "I4/mmm", "share_of_atoms": 0.467, "formation_energy_eV_per_atom": -2.107, "structure_is_from": "the Materials Project"}, {"formula": "TlMgF3", "space_group": "Pm-3m", "share_of_atoms": 0.333, "formation_energy_eV_per_atom": -3.081, "structure_is_from": "the Materials Project"}, {"formula": "MgF2", "space_group": "P4_2/mnm", "share_of_atoms": 0.2, "formation_energy_eV_per_atom": -3.849, "structure_is_from": "the Materials Project"}], "energy_above_that_mixture_meV_per_atom": 2}, "notes_on_the_results": {"notes": ["The lowest orders that were compared lie within 1 meV per magnetic atom of each other, so in this method the crystal would order only below about 10 K, if at all, unless other pairs of spins couple more strongly.", "Through its 12 F, Tl1 shares faces with 6 Tl, 6 Mg and 2 Ni, and corners with 12 Tl. Through its 12 F, Tl2 shares faces with 6 Tl, 5 Mg and 3 Ni, and corners with 12 Tl. Through its 6 F, Mg shares faces with 8 Tl, and corners with 3 Mg (Mg–F–Mg 180°) and 3 Ni. Through its 6 F, Ni shares faces with 8 Tl, and corners with 6 Mg.", "The magnetic order is undecided, since the lowest states are too close to rank with confidence.", "The gap depends on the order: in r²SCAN+U and on the same k-points, another state, with a net moment of 2.0 μB per formula unit, has a gap that is 0.12 eV narrower.", "Occupations of the d shells' natural orbitals, out of 1 for each spin, with U = 2.4 eV on Ni: Ni, majority 1.00 × 5 and minority 1.00 × 3, 0.09 × 2."]}, "run_times": {"relaxation_and_ground_state": ["The learned potential PET-OMat, first guess at the structure, which DFT may not use (15 atoms): 11 s on 4 vCPUs (Intel Xeon).", "Our DFT code, r²SCAN+U single point, 4 runs: from 7 s (15 atoms, 4×4×4 k-mesh, light settings) to 14 s (30 atoms, 32 k-points, spin-polarised, light settings) on 4 vCPUs (AMD EPYC), summing to 42 s.", "Our DFT code, r²SCAN+U single point, 2 runs (30 atoms, 32 k-points, spin-polarised, light settings): 8 to 9 s each on 16 vCPUs (AMD EPYC).", "Our DFT code, r²SCAN+U relaxation, 4 runs (spin-polarised): from 9 s (15 atoms, 288 k-points, 2 steps) to 19 s (30 atoms, 144 k-points, 2 steps) on 16 vCPUs (AMD EPYC), summing to 53 s.", "Our DFT code, r²SCAN+U single point with band energies, 3 runs (30 atoms, spin-polarised): from 11 s (24 k-points, bands at 9 k-points) to 56 s (144 k-points, bands at 74 k-points) on 16 vCPUs (AMD EPYC), summing to 1.8 min.", "Our DFT code, r²SCAN+U+SOC single point with band energies (30 atoms, 24 k-points, bands at 9 k-points): 38 s on 16 vCPUs (AMD EPYC).", "Together these used 60 vCPU-minutes."]}}